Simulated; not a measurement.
{"formula": "MoO3", "space_group": "P2_1/m", "property": "point defect", "of": {"defect": "Cl on O's site", "site": ["O", "2e", 0.2275, 0.25, 0.4517]}, "method": {"name": "HSE06 supercell at one k-point, with the atoms relaxed from where r²SCAN+rVV10 left them after a search in PBEsol, and corrected for its size, with r²SCAN+rVV10's changes of energy in a larger supercell of 144 atoms", "program": "VASP 6.6.1, with our DFT code for the band gap and the permittivities, and pydefect 0.10.1 for the correction", "known_error": "Twenty donors' levels were 0.13 eV from measured ones on average, but the eight deeper than 0.1 eV were 0.3 off and the worst 1.2; those tests had no larger supercell and no relaxation in the hybrid."}, "notes": ["Only the nearest neighbours are listed, so longer bonds may be left out. An element's sites are numbered in the order in which the structure lists them.", "In such a compound of Mo, HSE06's gap may be too wide as well as too narrow, and the levels' depths err with it.", "The remaining notes are on the crystal's structure and ground state.", "The gap in r²SCAN+rVV10 is typically 20 to 30% too narrow, by our tests."], "caution": "Some of these results are doubtful; see the notes after them.", "structure": {"cell": {"a": 3.906, "b": 3.677, "c": 7.076, "beta": 103.56}, "sites": [["Mo", "2e", 0.1672, 0.25, 0.2102], ["O", "2e", 0.2275, 0.25, 0.4517], ["O", "2e", 0.5961, 0.25, 0.1778], ["O", "2e", 0.9438, 0.25, 0.8674]], "relaxed_in": "r²SCAN+rVV10", "starting_structure": "a calculated one from the Materials Project"}, "values": {"host_band_gap_eV": 3.54, "stable_charges": [1, 0], "further_charges_may_be_stable": true, "transition_levels": [{"charges": "+1/0", "above_valence_band_eV": 2.37, "below_conduction_band_eV": 1.18}], "capture_of_a_carrier": {"charge_before": 0, "captures": "hole", "zero_phonon_line_eV": 2.37, "relaxation_energy_eV": 0.69, "mean_phonon_energy_meV": 84, "huang_rhys_factor": 8.2, "classical_barrier_to_nonradiative_capture_eV": 1.01, "emission_peak_if_radiative_eV": 1.67, "emission_width_at_300_K_eV": 0.59}}, "ground_state": {"method": "r²SCAN+rVV10", "program": "our DFT code", "energy_above_hull_meV_per_atom": 24, "magnetic_order": "none"}, "notes_on_the_results": {"notes": ["Charges from +1 to −1 were calculated, in a supercell of 72 atoms whose images lie 9.6 Å apart. There, at one mean-value k-point, away from Γ, VASP relaxed 34 defect structures with PBEsol, and then, with r²SCAN+rVV10, the best at each charge that the defect held. A relaxation stops, often at its first step in the second functional, once it is predicted to gain under 4 meV more in the first or 8 meV in the second, and that gain is counted. One that runs out of steps may have up to 50 meV left. The size correction (after Kumagai and Oba) uses a static permittivity of 6 to 29 by axis. Each of three sites of O had its own search through the charges. The numbers here are for the site O1, on which the defect costs least in r²SCAN+rVV10, to within 0.05 eV, at a charge of 0.", "VASP then relaxed the perfect cell and four of the defect's structures in HSE06, on the same lattice but without dispersion forces. The perfect cell's atoms moved by up to 0.05 Å, which gained 0.55 eV, and the defect's structures were given the same moves beforehand. The valence-band top is the perfect cell's highest level, moved by r²SCAN's step from its k-point to the true top. The gap of 3.54 eV is HSE06's by our DFT code on r²SCAN's structure, plus the 0.26 eV by which relaxing widened it at the cell's k-point.", "With r²SCAN+rVV10, VASP also relaxed the states that are stable or nearly so in a larger supercell, of 144 atoms whose images lie 12.2 Å apart, and corrected them likewise. That changed their energies by +0.02 eV at +1 and −0.06 eV at 0. HSE06 wasn't run in that cell, and its energies at those charges are given the same changes.", "As the Fermi level rises through the gap, the defect's charge goes from +1 to 0. (+1/0) lies 2.37 eV above the valence-band top and 1.18 eV below the conduction-band bottom. No negative state was found to be stable in the gap (but no starting structure put a second electron into the first one's distortion).", "Counting from the valence-band top, the study from r²SCAN+rVV10's energies, in HSE06's gap of 3.28 eV on r²SCAN's structure, has (+1/0) at 2.15 eV. That study's energy at a charge of 0 isn't plain r²SCAN's, whose self-interaction tends to spread a carrier. The trapped electron's energy is taken from its orbital, as calculated in the same structure without that carrier.", "At a charge of +1, it has 1 Mo at 2.15 Å, where O had 1 Mo at 1.65 Å, and lies 0.3 Å off the site. At a charge of 0, with one unpaired electron and 77% of the atoms' spin on one Mo, it has 1 Mo at 2.22 Å, where O had 1 Mo at 1.65 Å, and lies 0.3 Å off the site.", "The defect's own relaxation in HSE06 gained 0.01 eV at +1, 0.02 eV at 0 and 0.11 eV at −1. With self-interaction taken out, the study in r²SCAN traps an electron 1.13 eV from the conduction-band bottom, at a charge of 0. Methods can differ by half an eV or more on such a carrier, even on one structure.", "At a charge of 0 the defect can capture a hole from the valence-band top, which frees 2.37 eV. The atoms then move, by 1.3 amu^½ Å in mass-weighted distance, and give 0.69 eV to phonons, so the emission peaks at 1.67 eV. Of that relaxation, 0.24 eV is the correction for the cell's size, mostly for the ions' polarisation beyond it. The motion and its forces are only those within the cell. By the forces that set off that motion, the phonons' mean energy is 84 meV, and so the Huang–Rhys factor is 8.2. That makes the band 0.57 eV wide at half its height in the cold, and 0.59 eV at 300 K. The two states' parabolas cross 1.0 eV up, which is the classical barrier to capture without light. Any error in HSE06's gap passes into these energies. Stiff modes rule the phonons' mean energy, so the Huang–Rhys factor is a lower bound. In our one test, HSE06 put the emission of C in GaN 0.6 eV too low.", "At a charge of −1 the extra electrons spread widely from each of the search's usual starting structures that settled in PBEsol, whose conduction band lies too low. So three distorted starting structures were relaxed again at a k-point where that band lies 0.10 eV higher. None gave a settled structure with those electrons localised in the gap. A DX centre isn't ruled out.", "The levels on the other sites are only for information, and are from r²SCAN+rVV10's energies in the first supercell, counted from HSE06's valence-band top. On O2 it costs 0.79 eV more in mid-gap, and has (+1/0) at 2.10 eV; (0/−1) unsettled at 2.97 eV. On O3 it costs 1.44 eV more in mid-gap, and has (+1/0) at 2.83 eV.", "The remaining notes are on the crystal's structure and ground state.", "The crystal lies 24 meV per atom above another structure of this formula, in space group P2_1/c."]}, "run_times": {"this_property": ["Our DFT code, r²SCAN single point, 2 runs (8 atoms): 6 s (90 k-points) and 10 s (384 k-points) on 4 vCPUs (AMD EPYC).", "Our DFT code, r²SCAN single point with band energies, 4 runs (8 atoms): from 7 s (90 k-points, bands at 32 k-points) to 10 s (192 k-points, bands at 4 k-points) on 4 vCPUs (AMD EPYC), summing to 33 s.", "Our DFT code, HSE06 single point with band energies (8 atoms, 90 k-points, bands at 7 k-points): 35 s on 16 vCPUs (AMD EPYC).", "Our DFT code, r²SCAN DFPT Γ-point phonons, permittivity and Born charges with their ground state (8 atoms, 90 k-points, further k-points of its own for the field's response): 23 s on 4 vCPUs (Intel Xeon 6975P-C).", "pydefect, finite-size charge corrections, 55 runs: 2 to 4 s each on 4 vCPUs, summing to 2.2 min.", "Its runs, timed or not, include those on the perfect crystal, and the semilocal search for the defect's structures."]}}